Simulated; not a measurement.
{"reaction": "[Ag(C₂H₈N₂)(H₂O)₂]⁺ + C₂H₈N₂ ⇌ [Ag(C₂H₈N₂)₂]⁺ + 2 H₂O", "what": "Binding of C₂H₈N₂, to give Ag(I) with 2 × ethylenediamine, at a net charge of +1", "ligand": {"name": "ethylenediamine", "as_a_neutral_molecule": "C₂H₈N₂", "SMILES_without_its_movable_protons,_and_with_its_donors_numbered": "[NH2:1]CC[NH2:2]"}, "about": "An equilibrium in water at 25 °C and infinite dilution, of the sort that decides what wet etches, cleans and polishes dissolve and keep in solution. A complex here has one central atom, and is given in its lowest form found, with whatever number of bound waters that has. Ions and ligands are crossed to fill series, so many of these species would really precipitate, polymerise or react further, or form too slowly to be seen, and none of that is considered.", "series": ["Binding of C₂H₈N₂, to give M(I) with 2 × ethylenediamine, at a net charge of +1", "Binding of L, with a charge of 0, to give Ag(I) with 2 × L, at a net charge of +1", "Binding of C₂H₈N₂, to give Ag(I) with n × ethylenediamine, at a net charge of +1"], "method": {"solvent": "There are two models of the water, both inside a continuum. The fuller one gives each solute 12 explicit outer waters, beyond any that are bound to its centre. The other has no outer waters. The continuum has no hydrogen bonds, and hydrates small or highly charged ions too weakly, so without outer waters a reaction that neutralises charge is often too favourable by many powers of ten.", "structures": "The learned potential OrbMol-v2, with a cheap continuum and corrections from DFT, searched the number of bound waters, the donors, the protons' places, the shape and the conformation. The lowest forms were then relaxed in B3LYP-D4 by PySCF, in C-PCM water with SMD's radii, with def2-SVP on H to F, def2-TZVP on heavier atoms (less the main groups' f functions), and diffuse functions on N, chalcogens and halogens. They were ranked by their free energy in ωB97M-V, the main method, less 8 kJ/mol for each bound water, which is our estimate of its gain from outer waters. The lowest was given outer waters, as were any close second and any likely form with one or two more bound waters, which may last only among outer ones. The lowest of those was then taken, by that method and the potential's vibrations, or by DFT's own where those were in doubt. It's used in every method. The model with no outer waters uses the form from which that cluster was begun, which needn't be its own lowest. Except under its clusters, a species is described below as it is with no outer waters.", "outer_waters": "The learned potential searched about 250 arrangements of the outer waters on that form, and B3LYP-D4 relaxed the whole of the likeliest cluster in which the solute keeps its protons and ligands. Its vibrations are from one-sided differences of DFT's forces, less the potential's estimate of their anharmonic error. A solute X has the chemical potential of X(H₂O)₁₂, less that of (H₂O)₁₂ at a twelfth of the liquid's concentration. One minimum so stands for the liquid's many arrangements. Bound waters may come off as it relaxes, which leaves more than 12 outer ones, and those further ones are subtracted at water's own chemical potential. The solute's conformation isn't searched again among the waters, so it may keep an inner hydrogen bond that they would really open. A free ligand, or an ion with only water's ligands, usually has the mean of two or three independent searches. Any CCSD(T) value with outer waters is ωB97M-V's, plus what CCSD(T) changes in the reaction without them, in which each proton is for this counted as H₃O⁺ less H₂O. There is none if a species has another form among the waters.", "free_energies": "All methods share the terms for nuclear motion: a rigid rotor with B3LYP-D4's unscaled harmonic vibrations, from differences of its forces, with Grimme's free-rotor entropy for modes under about 100 cm⁻¹. Small imaginary wavenumbers, which waters' nearly free turns often give, count as real. The terms include the spin's multiplicity and the symmetry number, which for a complex and its clusters is that of its donors on the nearest ideal polyhedron, halved if it's chiral and its ligand isn't. A linear complex has the whole molecule's, if that is larger. Other forms, conformers and orbital degeneracy aren't counted. Solutes are at 1 mol/L, and water is the pure liquid.", "energies": "Final energies are single points by PySCF, in the def2-TZVPD basis with density fitting, in SMD's continuum of water at 25 °C, with SMD18's radii for Br and I and at least 2 Å for each metal. Elements past Kr have def2's scalar-relativistic core potentials, and there is no other relativity, no spin–orbit coupling and no counterpoise correction. The second continuum is C-PCM, with 1.2 times the van der Waals radii (1.32 Å for H, and at least 2.4 Å for metals) and no surface tensions. The values in a vacuum are on the same structures. There most ions with two or more negative charges don't bind their last electrons, which only the basis holds in. CCSD(T) is a composite estimate of its basis limit in a vacuum, with ωB97M-V's solvation energy added: Hartree–Fock in quadruple zeta, MP2's correlation extrapolated from triple and quadruple zeta (both by PySCF), and Psi4's DLPNO-CCSD(T) less its local MP2 in triple zeta, with its normal cut-offs, but for a tight one on pairs and looser ones on triples. The bases are jun-cc-pV(n+d)Z for H, B to F and Al to Cl, cc-pwCVnZ for the d block, and aug-cc-pwCVnZ less its highest diffuse shell for the heavier p block, with core potentials from Cu on. The d block's outer cores and the heavier p block's d shells are correlated, and other cores are frozen. On 14 small reactions of ours, the local approximation was 0.014 eV (0.6% of their mean size) from canonical CCSD(T) on average, and at most 0.04 eV (3%), and bound every complex a little too weakly.", "water": "With outer waters, a water molecule's chemical potential is the step from (H₂O)₁₂ to (H₂O)₁₃, by the means of about 16 searches of each. Without them, it's that of one molecule in the continuum, at 55.34 mol/L.", "properties": "Charges, spins and Wiberg's bond orders are of ωB97M-V's orbitals in SMD, in intrinsic atomic orbitals that are built on the free atoms' Hartree–Fock orbitals. The frontier levels are that calculation's too, where the lowest empty one is often a diffuse state, and the dipole is about the centre of mass.", "tests": "Of 464 species that were searched again with twice the starts, 13 came out over 14 kJ/mol lower with outer waters, which is 2.5 powers of ten in a constant, and 13 as much higher. The largest fall was 25 kJ/mol. Of 925 searches of outer waters on ions that had several, 1 ended over 25 kJ/mol above their middle one, or the lower of two. Such a stray is left out, but wouldn't be noticed in a complex with a ligand, which nearly always has only one. In 189 reactions with no outer waters, ωB97M-V/def2-QZVPPD was 2.9 kJ/mol from the main method on average (4.2% of their free energies' mean size). In 189 reactions with no outer waters, ωB97M-V by Psi4 was 0.9 kJ/mol from the main method on average (1.3% of their free energies' mean size).", "runs": "The runs below include those on rival forms, whose warnings needn't apply to the forms that are used."}, "doubts": ["Some of these results are doubtful; see the notes after them."], "results": [{"model": "with 12 outer waters", "equation": "[Ag(C₂H₈N₂)(H₂O)₂]⁺ + C₂H₈N₂ ⇌ [Ag(C₂H₈N₂)₂]⁺ + 2 H₂O", "known_error": "Against 553 binding constants that were measured, or follow from measured constants, ωB97M-V's values with 12 outer waters were 2.5 powers of ten off on average (50% of their mean size), with a mean error of +1.8. The other methods' average misses were: PBE0-D3(BJ) 3.3, r²SCAN-D4 2.9, CCSD(T) 2.5 (on 131). Between like-charged cases that differ only in the ion or the ligand, the 2741 changes were off by 67% of their measured mean size, and 92% of the 1754 of a power of ten or more had the right sign. Within one oxidation state, the 2708 changes were off by 67% of their measured mean size, and 92% of the 1736 of a power of ten or more had the right sign. The check of ωB97M-V, whose marks were 2 powers of ten, 50% and 85%, was missed. For the 172 with a ligand that we class, like this one, as binding by two donors, the mean error was +2.3, with a standard deviation of 1.8. For the 8 with this case's charges, the mean error was +0.3, with a standard deviation of 1.5. For the 23 with this ion, the mean error was +0.3, with a standard deviation of 2.7. For the 21 with this ligand, the mean error was +2.8, with a standard deviation of 1.6.", "scatter": "Independent searches of one solute's outer waters scatter by about 6 kJ/mol, which here is a standard deviation of about 1.5 in the value.", "log₁₀ K of binding": {"ωB97M-V": 5.8, "PBE0-D3(BJ)": 5.3, "r²SCAN-D4": 5.8, "CCSD(T)": 6.6}, "agreement": "The 4 methods agree in sign, and span 1.3, or 22% of ωB97M-V's value. They share the structures and the model of the water, whose errors aren't in that spread."}, {"model": "with no outer waters", "equation": "[Ag(C₂H₈N₂)(H₂O)₂]⁺ + C₂H₈N₂ ⇌ [Ag(C₂H₈N₂)₂]⁺ + 2 H₂O", "known_error": "Against 553 binding constants that were measured, or follow from measured constants, ωB97M-V's values with no outer waters were 9.3 powers of ten off on average (185% of their mean size), with a mean error of +9.3. The other methods' average misses were: PBE0-D3(BJ) 10.0, r²SCAN-D4 10.1, LC-ωPBE-D3(BJ) 10.4, CCSD(T) 9.1 (on 188). Between like-charged cases that differ only in the ion or the ligand, the 2741 changes were off by 121% of their measured mean size, and 93% of the 1754 of a power of ten or more had the right sign. Within one oxidation state, the 2708 changes were off by 120% of their measured mean size, and 93% of the 1736 of a power of ten or more had the right sign. The check of ωB97M-V, whose marks were 2 powers of ten, 50% and 85%, was missed. For the 172 with a ligand that we class, like this one, as binding by two donors, the mean error was +9.8, with a standard deviation of 4.6. For the 8 with this case's charges, the mean error was +3.2, with a standard deviation of 1.3. For the 23 with this ion, the mean error was +4.9, with a standard deviation of 3.1. For the 21 with this ligand, the mean error was +5.5, with a standard deviation of 1.2.", "log₁₀ K of binding": {"ωB97M-V": 6.8, "PBE0-D3(BJ)": 7.5, "r²SCAN-D4": 7.1, "LC-ωPBE-D3(BJ)": 8.3, "CCSD(T)": 7.7}, "agreement": "The 5 methods agree in sign, and span 1.5, or 22% of ωB97M-V's value. They share the structures and the model of the water, whose errors aren't in that spread.", "in_another_continuum": {"ωB97M-V in C-PCM": 8.7}}], "free_energy's_parts_kJ_per_mol": {"ωB97M-V energy in a vacuum": -76.9, "ωB97M-V SMD solvation": 32.2, "B3LYP-D4 nuclear motion, with spin and symmetry": 5.8, "total with no outer waters": -38.9, "ωB97M-V change to the model with outer waters": 5.9, "total with 12 outer waters": -33.0}, "species": [{"species": "[Ag(C₂H₈N₂)(H₂O)₂]⁺", "spin": "singlet", "coordination_number": 4, "shape": "irregular, and nearest to tetrahedral", "bonds_to_the_centre": [{"donor": "amine N of C₂H₈N₂", "B3LYP-D4_lengths_Å": [2.354, 2.368], "ωB97M-V_bond_orders": [0.16, 0.15]}, {"donor": "H₂O", "B3LYP-D4_lengths_Å": [2.364, 2.597], "ωB97M-V_bond_orders": [0.12, 0.06]}], "ωB97M-V_charges_e": {"Ag": 0.71, "C₂H₈N₂": 0.19, "H₂O, on average": 0.05}, "most_positive_proton": {"on": "O", "ωB97M-V_charge_e": 0.427, "B3LYP-D4_bond_length_Å": 0.971}, "ωB97M-V_levels_eV": {"highest filled": -8.84, "lowest empty": 0.465}, "ωB97M-V_dipole_D": 2.27, "ωB97M-V_SMD_solvation_energy_kJ_per_mol": -244.3, "CCSD_T1_diagnostic": 0.0104, "B3LYP-D4_zero_point_energy_kJ_per_mol": 418.6, "symmetry_number": 2, "searched": {"relaxations by the learned potential": 352, "constitutions ranked by DFT": 21, "forms that DFT began to relax": 11}, "other_forms": [{"form": "[Ag(C₂H₈N₂)(H₂O)]⁺", "spin": "singlet", "shape": "trigonal planar", "donors": {"amine N of C₂H₈N₂": 2, "H₂O": 1}, "free_energy_above_it_with_no_outer_waters_kJ_per_mol": {"ωB97M-V": -7.2, "PBE0-D3(BJ)": -9.0, "r²SCAN-D4": -5.5, "LC-ωPBE-D3(BJ)": -10.1}}, {"form": "[Ag(C₂H₈N₂)(H₂O)]⁺", "spin": "singlet", "shape": "linear", "donors": {"amine N of C₂H₈N₂": 1, "H₂O": 1}, "free_energy_above_it_with_no_outer_waters_kJ_per_mol": {"ωB97M-V": 8.1, "PBE0-D3(BJ)": 3.3, "r²SCAN-D4": 5.6, "LC-ωPBE-D3(BJ)": 5.3}}], "forms_compared_with_outer_waters": {"about": "Each is from its own search, and as DFT left it. Their free energies are by ωB97M-V and the learned potential's vibrations, and are unsure by about 10 kJ/mol. ", "forms": [{"form": "[Ag(C₂H₈N₂)(H₂O)₂]⁺", "spin": "singlet", "shape": "tetrahedral", "donors": {"amine N of C₂H₈N₂": 2, "H₂O": 2}, "free_energy_kJ_per_mol": 0}, {"form": "[Ag(C₂H₈N₂)(H₂O)]⁺", "spin": "singlet", "shape": "T-shaped", "donors": {"amine N of C₂H₈N₂": 2, "H₂O": 1}, "free_energy_kJ_per_mol": 0}]}, "its_clusters_with_outer_waters": [{"hydrogen_bonds_given_to_the_outer_waters": 6, "hydrogen_bonds_taken_from_them": 2, "ωB97M-V_charge_on_them_e": 0.22, "B3LYP-D4_bonds_to_the_centre_Å": {"amine N of C₂H₈N₂": [2.291, 2.463], "H₂O": [2.34, 2.541]}, "ωB97M-V_chemical_potential_less_that_with_no_outer_waters_kJ_per_mol": 7.6}]}, {"species": "C₂H₈N₂", "spin": "singlet", "most_positive_proton": {"on": "N", "ωB97M-V_charge_e": 0.289, "B3LYP-D4_bond_length_Å": 1.022}, "ωB97M-V_most_negative_donor's_charge_e": -0.72, "ωB97M-V_levels_eV": {"highest filled": -8.885, "lowest empty": 1.43}, "ωB97M-V_dipole_D": 0.48, "ωB97M-V_SMD_solvation_energy_kJ_per_mol": -39.3, "CCSD_T1_diagnostic": 0.0093, "B3LYP-D4_zero_point_energy_kJ_per_mol": 288.7, "symmetry_number": 2, "searched": {"relaxations by the learned potential": 132, "constitutions ranked by DFT": 1, "forms that DFT began to relax": 5}, "its_clusters_with_outer_waters": [{"hydrogen_bonds_given_to_the_outer_waters": 0, "hydrogen_bonds_taken_from_them": 2, "ωB97M-V_charge_on_them_e": -0.24, "ωB97M-V_chemical_potential_less_that_with_no_outer_waters_kJ_per_mol": 13.5}, {"hydrogen_bonds_given_to_the_outer_waters": 1, "hydrogen_bonds_taken_from_them": 2, "ωB97M-V_charge_on_them_e": -0.2, "ωB97M-V_chemical_potential_less_that_with_no_outer_waters_kJ_per_mol": 15.6}, {"hydrogen_bonds_given_to_the_outer_waters": 1, "hydrogen_bonds_taken_from_them": 2, "ωB97M-V_charge_on_them_e": -0.24, "ωB97M-V_chemical_potential_less_that_with_no_outer_waters_kJ_per_mol": 13.2}]}, {"species": "[Ag(C₂H₈N₂)₂]⁺", "spin": "singlet", "coordination_number": 4, "shape": "irregular, and nearest to tetrahedral", "bonds_to_the_centre": [{"donor": "amine N of C₂H₈N₂", "B3LYP-D4_lengths_Å": [2.379, 2.384, 2.404, 2.41], "ωB97M-V_bond_orders": [0.15, 0.14, 0.14, 0.13]}], "ωB97M-V_charges_e": {"Ag": 0.65, "C₂H₈N₂, on average": 0.18}, "most_positive_proton": {"on": "N", "ωB97M-V_charge_e": 0.317, "B3LYP-D4_bond_length_Å": 1.02}, "ωB97M-V_levels_eV": {"highest filled": -8.689, "lowest empty": 0.925}, "ωB97M-V_dipole_D": 0.09, "ωB97M-V_SMD_solvation_energy_kJ_per_mol": -189.7, "CCSD_T1_diagnostic": 0.0104, "B3LYP-D4_zero_point_energy_kJ_per_mol": 592.8, "symmetry_number": 4, "searched": {"relaxations by the learned potential": 264, "constitutions ranked by DFT": 16, "forms that DFT began to relax": 9}, "B3LYP-D4_harmonic_wavenumbers_cm⁻¹": "14 18 42 101 110 148 176 184 192 271 274 361 366 396 399 434 438 555 557 854 856 865 865 931 932 964 965 982 982 1063 1065 1105 1106 1107 1108 1266 1266 1301 1301 1335 1335 1388 1389 1417 1417 1455 1456 1462 1463 1591 1591 1593 1593 3018 3018 3028 3028 3075 3075 3090 3090 3497 3498 3498 3499 3572 3573 3574 3575", "B3LYP-D4_atoms_Å": "Ag 0.000 0.000 0.000; N 1.017 -1.714 -1.299; C 1.088 -1.229 -2.686; C -0.212 -0.547 -3.105; N -0.492 0.633 -2.273; H 0.448 -2.561 -1.248; H 1.945 -1.971 -0.960; H 1.304 -2.044 -3.400; H 1.917 -0.506 -2.753; H -1.049 -1.254 -2.986; H -0.148 -0.295 -4.179; H -1.453 0.949 -2.404; H 0.108 1.413 -2.547; N 0.884 1.377 1.734; C 0.171 1.029 2.973; C -1.328 0.871 2.728; N -1.604 -0.216 1.777; H 0.728 2.359 1.499; H 1.891 1.267 1.855; H 0.322 1.783 3.765; H 0.581 0.076 3.346; H -1.828 0.713 3.700; H -1.727 1.806 2.303; H -2.571 -0.175 1.453; H -1.490 -1.124 2.231", "its_clusters_with_outer_waters": [{"hydrogen_bonds_given_to_the_outer_waters": 1, "hydrogen_bonds_taken_from_them": 0, "ωB97M-V_charge_on_them_e": -0.02, "B3LYP-D4_bonds_to_the_centre_Å": {"amine N of C₂H₈N₂": [2.304, 2.346, 2.395, 2.502]}, "ωB97M-V_chemical_potential_less_that_with_no_outer_waters_kJ_per_mol": 9.5}], "the_first_cluster's_B3LYP-D4_atoms_Å": "Ag 0.000 0.000 0.000; N 1.436 -1.339 -1.550; C 0.965 -0.938 -2.886; C -0.558 -0.857 -2.941; N -1.074 0.179 -2.030; H 1.321 -2.348 -1.432; H 2.434 -1.151 -1.453; H 1.309 -1.634 -3.671; H 1.392 0.050 -3.117; H -0.987 -1.826 -2.642; H -0.865 -0.668 -3.984; H -2.080 0.071 -1.904; H -0.920 1.103 -2.443; N 0.994 1.345 1.645; C 0.758 0.722 2.957; C -0.666 0.184 3.071; N -0.932 -0.831 2.044; H 0.587 2.280 1.614; H 1.993 1.462 1.477; H 0.942 1.428 3.785; H 1.470 -0.110 3.071; H -0.813 -0.207 4.094; H -1.382 1.011 2.932; H -1.931 -1.008 1.952; H -0.499 -1.718 2.296; O -3.581 -1.434 -0.398; H -3.496 -0.541 0.012; H -4.456 -1.755 -0.132; O -1.254 -4.295 2.442; H -1.410 -3.913 1.540; H -2.020 -4.019 2.967; O 4.253 1.982 0.095; H 3.493 2.017 -0.523; H 4.142 1.156 0.624; O 1.920 2.391 -1.523; H 1.643 3.144 -0.939; H 1.432 1.625 -1.175; O 4.089 -0.177 1.813; H 3.800 0.212 2.652; H 3.464 -0.931 1.660; O 3.433 3.997 1.757; H 3.170 3.594 2.598; H 3.785 3.246 1.210; O -3.280 1.134 0.631; H -3.352 1.151 1.599; H -2.344 1.335 0.463; O 1.313 4.505 0.095; H 0.472 4.407 0.566; H 2.015 4.378 0.782; O 0.043 2.688 -3.598; H 0.745 2.654 -2.909; H -0.335 3.576 -3.523; O 2.400 -2.271 1.325; H 1.709 -1.882 0.766; H 1.919 -2.617 2.119; O -1.601 -3.315 -0.098; H -2.297 -2.616 -0.174; H -0.779 -2.868 -0.349; O 1.086 -3.327 3.485; H 0.849 -2.662 4.148; H 0.221 -3.679 3.151"}], "notes_on_the_results": {"doubts": ["C₂H₈N₂: In a cluster with outer waters: It has an imaginary wavenumber of 102i cm⁻¹, which was counted as real, so it may not be a minimum."]}, "run_times": ["a search by a learned potential (OrbMol-v2, with a cheap continuum), with single points and forces by B3LYP-D4 in C-PCM water in PySCF, 2 runs (19 to 22 atoms): 203 to 406 s each on 8 vCPUs (AMD EPYC).", "relaxation of the likeliest forms by B3LYP-D4 in C-PCM water, in PySCF, 3 runs (19 to 31 atoms): 283 to 1,562 s each on 8 vCPUs (AMD EPYC, Intel Xeon).", "a search by a learned potential (OrbMol-v2, with a cheap continuum), with single points by B3LYP-D4 in C-PCM water in PySCF, 2 runs (3 to 12 atoms): 18 to 60 s each on 8 vCPUs (AMD EPYC).", "relaxation of the likeliest forms by B3LYP-D4 in C-PCM water, in PySCF, 2 runs (3 to 12 atoms): 17 to 76 s each on 4 vCPUs (AMD EPYC).", "vibrations by B3LYP-D4 in C-PCM water, in PySCF, 2 runs (3 to 12 atoms): 5 to 132 s each on 4 vCPUs (AMD EPYC).", "def2-TZVPD single points in PySCF, in four functionals in SMD water, and in ωB97M-V also in C-PCM and a vacuum, 11 runs (3 to 25 atoms): 11 to 502 s each on 4 vCPUs (AMD EPYC).", "vibrations by B3LYP-D4 in C-PCM water, in PySCF, 4 runs (16 to 25 atoms): 129 to 537 s each on 16 vCPUs (AMD EPYC, Intel Xeon).", "a search of outer waters by a learned potential (OrbMol-v2, with a cheap continuum), 6 runs (48 to 61 atoms): 456 to 1,275 s each on 32 vCPUs (AMD EPYC, Intel Xeon).", "relaxation with outer waters by B3LYP-D4 in C-PCM water, in PySCF, 6 runs (48 to 61 atoms): 734 to 1,750 s each on 16 vCPUs (AMD EPYC, Intel Xeon).", "def2-TZVPD single points in PySCF, in three functionals in SMD water, 5 runs (48 to 55 atoms): 549 to 1,230 s each on 16 vCPUs (AMD EPYC).", "vibrations with outer waters by B3LYP-D4 in C-PCM water, in PySCF, 8 runs (48 to 61 atoms): 1,394 to 2,109 s each on 32 vCPUs (AMD EPYC, Intel Xeon).", "a search by a learned potential (OrbMol-v2, with a cheap continuum), with single points and forces by B3LYP-D4 in C-PCM water in PySCF (31 atoms): 607 s on 16 vCPUs (AMD EPYC).", "def2-TZVPD single points in PySCF, in three functionals in SMD water (61 atoms): 889 s on 32 vCPUs (AMD EPYC)."]}